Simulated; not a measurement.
{"material": "amorphous Al₄₉Mg₂₆Si₁₃Y₁₂ oxide", "family": "silicate glasses and oxynitrides", "design": {"base": "Al", "second": "Si", "second_percent": 13, "third": "Y", "third_percent": 12, "fourth": "Mg", "fourth_percent": 26, "nitrogen": 0}, "nominal_atomic_percent": {"Al": 20.12, "Mg": 10.68, "O": 58.93, "Si": 5.34, "Y": 4.93}, "method": "One cell of this glass, which learned potentials quenched from the melt and DFT then relaxed. One cell's values scatter about the glass's. Springs kept the hot anions from pairing. So fast a quench leaves more disorder than a real glass has, and the composition may really crystallise or unmix. VASP then calculated the cells in r²SCAN+rVV10 at one k-point, without spin. A cell counts as relaxed if no force is over 0.15 eV/Å. A learned potential proposes how the ions follow a strain or a field, and directions in which it slides are pinned. That can leave one cell's modulus a fifth too high. The moduli are Voigt's averages, an upper bound. Neighbours are counted within 1.32 times the cation's usual distance to its three nearest anions, and their means are over the cations. The mean bond length averages each kind of bond's median. The formation energy is from the elements' crystals and molecules, whose runs had their own cutoff and k-meshes, with no correction. The electrons' responses are plain r²SCAN's. The spectrum is of independent electrons on a finer mesh, with the empty bands raised by HSE06's shift. Tauc's line is fitted where α is 30,000 to 200,000 per cm, and no gap is given where it ends well below the cells' lowest transitions. The index is at 633 nm, from ε∞ in a finite field, with that spectrum's dispersion.", "check_against_measurements": {"summary": "Against measurements on dense films and bulk glasses of oxides and oxynitrides, this method's mean error, and its root-mean-square error in a change, were: density 1% low and 5% (45 cases); Young's modulus 18% low and 21% (29 cases); index 1% high and 3% (34 cases); dielectric constant κ 3% low and 37% (76 cases); Tauc gap 13% low and 23% (31 cases, and 1 with no value). Over amorphous materials of all sorts, they were 1% high and 2% for 50 bond lengths, and 1% high and 13% for 53 coordination numbers. No formation energy or thermal conductivity was compared.", "properties": {"density": {"bar": "met", "least_change_taken_as_resolved": "12%"}, "Young's modulus": {"bar": "missed, with an error in a change of 21% (23% among films), against a bar of 11% and 64% for predicting no change", "least_change_taken_as_resolved": "26%"}, "refractive index": {"bar": "missed, with an error in a change of 4.1% among films, against a bar of 3.5% and 19% for predicting no change", "least_change_taken_as_resolved": "7%"}, "dielectric constant κ": {"bar": "missed, with an error in a change of 37% (45% among films), against a bar of 15% and 90% for predicting no change", "least_change_taken_as_resolved": "45%"}, "Tauc gap": {"bar": "missed, with an error in a change of 23%, against a bar of 9% and 39% for predicting no change", "least_change_taken_as_resolved": "26%"}, "mean bond length": {"bar": "missed, with an error in a change of 2.7% among films, against a bar of 2% and 22% for predicting no change", "least_change_taken_as_resolved": "4%"}, "mean coordination number": {"bar": "missed, with an error in a change of 13% (15% among films), against a bar of 10% and 69% for predicting no change", "least_change_taken_as_resolved": "17%"}}}, "atoms_in_the_cell": {"Al": 21, "Mg": 11, "O": 60, "Si": 5, "Y": 5}, "density_g_per_cm3": 3.298, "youngs_modulus_gpa": 110.779, "mean_coordination": 4.738, "mean_bond_length_angstrom": 1.937, "formation_energy_ev_per_atom": -3.203, "static_dielectric_constant": 9.819, "refractive_index": 1.692, "tauc_gap_ev": 5.613, "bulk_modulus_gpa": 97.563, "shear_modulus_gpa": 42.257, "electronic_dielectric_constant": 2.816, "hse06_gap_between_levels_at_gamma_ev": 5.368, "failures": [], "structure_from_the_learned_potential": {"cubic_cell_side_angstrom": 10.627, "positions_angstrom": {"Al": [[8.196, 1.127, 8.164], [9.899, 4.643, 4.592], [7.702, 4.064, 8.657], [4.904, 4.842, 9.781], [2.607, 5.97, 1.112], [1.706, 4.665, 7.061], [2.356, 8.233, 3.31], [8.009, 0.883, 0.347], [4.032, 2.82, 5.66], [1.442, 6.917, 9.147], [0.372, 4.387, 1.752], [9.385, 7.818, 4.965], [10.43, 9.622, 1.751], [7.396, 5.988, 6.251], [0.188, 0.187, 9.767], [2.643, 8.912, 0.424], [10.557, 3.183, 9.464], [2.855, 2.359, 8.551], [9.027, 6.697, 2.495], [7.389, 2.977, 5.704], [4.035, 10.446, 7.254]], "Mg": [[4.177, 3.839, 2.344], [2.339, 4.837, 4.358], [1.869, 7.807, 6.237], [5.398, 2.253, 9.86], [9.383, 8.53, 7.615], [6.264, 5.239, 3.741], [9.907, 2.072, 1.962], [4.059, 7.652, 8.221], [6.639, 9.103, 7.261], [7.498, 4.325, 1.066], [5.655, 9.948, 10.31]], "O": [[9.645, 1.637, 9.124], [0.684, 0.764, 5.927], [3.922, 10.066, 0.819], [6.473, 3.845, 9.948], [8.195, 4.576, 5.279], [5.671, 10.423, 3.505], [8.533, 8.985, 3.949], [9.296, 4.378, 9.314], [7.487, 8.108, 8.913], [2.024, 6.29, 7.644], [3.652, 1.297, 9.825], [8.063, 1.814, 4.589], [7.741, 2.684, 7.444], [1.193, 5.958, 10.626], [0.609, 4.687, 5.683], [4.748, 2.016, 1.309], [1.934, 4.916, 2.365], [0.911, 9.061, 3.005], [5.725, 2.955, 5.272], [3.138, 9.74, 4.117], [1.365, 3.526, 8.408], [7.22, 5.404, 7.799], [10.487, 7.413, 8.711], [4.123, 3.582, 8.889], [8.203, 7.533, 6.264], [0.306, 3.086, 0.557], [1.074, 9.704, 0.312], [2.745, 7.986, 9.594], [10.563, 9.964, 8.212], [5.928, 8.193, 0.437], [9.488, 5.305, 1.51], [4.988, 9.534, 8.439], [4.005, 7.489, 6.334], [7.372, 6.094, 0.051], [4.976, 8.036, 3.96], [3.218, 2.562, 4.08], [8.158, 10.396, 7.061], [6.979, 0.929, 9.489], [3.696, 1.579, 7.044], [4.251, 5.426, 3.846], [10.369, 3.568, 3.254], [3.132, 4.208, 6.19], [2.495, 6.985, 4.517], [7.349, 6.59, 2.853], [10.619, 8.583, 5.9], [5.157, 9.974, 5.963], [2.414, 9.692, 7.069], [9.845, 6.38, 4.034], [4.034, 5.063, 0.671], [6.899, 10.59, 1.289], [9.39, 8.087, 1.448], [8.105, 2.361, 1.282], [6.199, 3.862, 2.468], [2.207, 1.297, 1.655], [1.522, 1.016, 8.62], [9.58, 0.118, 0.482], [5.241, 6.478, 9.19], [5.92, 6.177, 5.413], [2.822, 7.651, 1.688], [10.285, 0.529, 2.991]], "Si": [[1.111, 0.044, 7.32], [6.526, 7.231, 9.918], [4.391, 6.718, 4.938], [3.528, 1.04, 0.82], [4.725, 9.591, 4.459]], "Y": [[6.783, 8.69, 2.462], [6.503, 1.75, 2.861], [9.432, 6.504, 10.235], [9.321, 0.113, 4.976], [1.788, 0.876, 3.735]]}}, "structure_relaxed_by_dft": {"cubic_cell_side_angstrom": 10.62, "positions_angstrom": {"Al": [[8.191, 1.123, 8.154], [9.891, 4.641, 4.591], [7.694, 4.06, 8.648], [4.903, 4.836, 9.77], [2.618, 5.968, 1.114], [1.706, 4.666, 7.058], [2.349, 8.229, 3.317], [8.004, 0.885, 0.34], [4.027, 2.822, 5.659], [1.444, 6.915, 9.14], [0.378, 4.381, 1.749], [9.398, 7.813, 4.959], [10.419, 9.614, 1.752], [7.393, 5.979, 6.242], [0.186, 0.178, 9.77], [2.646, 8.907, 0.433], [10.547, 3.173, 9.455], [2.844, 2.357, 8.547], [9.023, 6.694, 2.488], [7.385, 2.966, 5.698], [4.025, 10.445, 7.258]], "Mg": [[4.182, 3.837, 2.346], [2.343, 4.828, 4.354], [1.874, 7.808, 6.236], [5.388, 2.25, 9.85], [9.367, 8.517, 7.61], [6.258, 5.254, 3.719], [9.898, 2.076, 1.963], [4.05, 7.653, 8.218], [6.626, 9.114, 7.26], [7.49, 4.321, 1.064], [5.658, 9.946, 10.307]], "O": [[9.634, 1.629, 9.118], [0.675, 0.764, 5.93], [3.922, 10.064, 0.825], [6.467, 3.836, 9.937], [8.19, 4.565, 5.275], [5.673, 10.422, 3.501], [8.535, 8.971, 3.944], [9.288, 4.37, 9.304], [7.47, 8.106, 8.886], [2.031, 6.29, 7.64], [3.639, 1.301, 9.821], [8.066, 1.812, 4.579], [7.735, 2.68, 7.437], [1.204, 5.961, 0.001], [0.607, 4.685, 5.684], [4.746, 2.019, 1.309], [1.934, 4.917, 2.365], [0.899, 9.044, 3.009], [5.72, 2.935, 5.279], [3.131, 9.736, 4.116], [1.362, 3.525, 8.402], [7.206, 5.4, 7.79], [10.479, 7.395, 8.694], [4.11, 3.579, 8.885], [8.215, 7.514, 6.249], [0.309, 3.084, 0.552], [1.079, 9.701, 0.322], [2.744, 7.985, 9.593], [10.549, 9.946, 8.219], [5.931, 8.191, 0.429], [9.487, 5.297, 1.512], [4.978, 9.534, 8.442], [4.009, 7.492, 6.333], [7.372, 6.083, 0.041], [4.978, 8.033, 3.965], [3.212, 2.571, 4.08], [8.153, 10.384, 7.053], [6.972, 0.924, 9.476], [3.674, 1.581, 7.032], [4.246, 5.422, 3.837], [10.371, 3.566, 3.255], [3.13, 4.214, 6.182], [2.495, 6.978, 4.521], [7.343, 6.584, 2.83], [0.005, 8.583, 5.902], [5.145, 9.979, 5.965], [2.41, 9.683, 7.073], [9.837, 6.372, 4.028], [4.042, 5.057, 0.674], [6.892, 10.589, 1.283], [9.388, 8.079, 1.439], [8.106, 2.366, 1.271], [6.198, 3.86, 2.472], [2.198, 1.305, 1.664], [1.514, 1.016, 8.621], [9.564, 0.103, 0.479], [5.229, 6.474, 9.187], [5.918, 6.162, 5.405], [2.823, 7.646, 1.698], [10.277, 0.525, 2.983]], "Si": [[1.101, 0.038, 7.324], [6.522, 7.221, 9.902], [4.39, 6.715, 4.934], [3.52, 1.045, 0.828], [4.722, 9.592, 4.456]], "Y": [[6.781, 8.684, 2.45], [6.509, 1.749, 2.856], [9.432, 6.495, 10.229], [9.315, 0.107, 4.974], [1.778, 0.882, 3.741]]}}, "run_times": ["melt and quench on the learned potential PET-MAD-S 1.6 (with VASP's single points, to correct its pressure), 6 runs (97 to 102 atoms): 5,836 to 8,168 s each on 4 vCPUs (AMD EPYC).", "r²SCAN+rVV10 relaxation in VASP, 6 runs (97 to 102 atoms): 218 to 480 s each on 16 vCPUs (AMD EPYC, Intel Xeon).", "r²SCAN response to a field in VASP, 4 runs (97 to 102 atoms): 741 to 1,125 s each on 16 vCPUs (AMD EPYC, Intel Xeon).", "r²SCAN+rVV10 force constants in VASP, 4 runs (97 to 102 atoms): 361 to 935 s each on 16 vCPUs (AMD EPYC, Intel Xeon).", "r²SCAN+rVV10 elastic constants in VASP, 6 runs (97 to 102 atoms): 665 to 1,577 s each on 16 vCPUs (AMD EPYC, Intel Xeon).", "HSE06 levels in VASP, 4 runs (97 to 102 atoms): 111 to 201 s each on 16 vCPUs (Intel Xeon).", "r²SCAN optical spectrum in VASP, 4 runs (97 to 102 atoms): 427 to 629 s each on 16 vCPUs (AMD EPYC, Intel Xeon)."]}